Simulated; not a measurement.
{"formula": "Sr3MgTc2O9", "space_group": "P-3m1", "property": "magnetic ordering temperature, exchange couplings and magnons", "method": {"name": "r²SCAN linear response, with a classical Monte Carlo", "program": "The DFT code and UppASD 6.0.2", "known_error": "On insulators it came within a fifth of the measured ordering temperature for 10 of 16 in our first test, but within a quarter for only 3 of 11 in a second, where it gave 0.5 to 5 times the measured one."}, "notes": ["These values belong to the calculated collinear order, which may well not be the real one, and another order would have others.", "The spins are turned slightly, with all the electrons free to relax, and the energy is mapped on E = −Σ J e·e over pairs of unit vectors, so a positive J favours parallel spins.", "The response is on a k-mesh of 72 points, with 312 empty bands and a smearing of 0.05 eV.", "The model leaves out anisotropy, which can hold a collinear order against a small gain.", "The Curie–Weiss temperature is much rougher than an ordering temperature, and can have the wrong sign where couplings compete.", "A coupling's neighbours are the number of such pairs that an atom of its first site has, on average.", "With the same couplings, quantum spins S would have mean-field and Curie–Weiss temperatures (S + 1)/S times as large as these classical ones.", "The remaining notes are on the crystal's structure and ground state.", "r²SCAN can choose the wrong magnetic order, or give one to a crystal that really has none."], "caution": "Some of these results are doubtful; see the notes after them.", "values": {"neel_temperature_K": null, "mean_field_temperature_K": null, "curie_weiss_temperature_K": -323, "model_keeps_the_order": false, "magnon_bandwidth_meV": null, "mean_spins_with_what_they_induce_μB": {"Tc": 1.65}, "chief_couplings": [{"pair": "Tc–Tc", "distance_Å": 3.96, "neighbours": 2, "spins": "opposed", "J_meV": -36.6}, {"pair": "Tc–Tc", "distance_Å": 3.96, "neighbours": 1, "spins": "parallel", "J_meV": 30.1}, {"pair": "Tc–Tc", "distance_Å": 5.55, "neighbours": 1, "spins": "opposed", "J_meV": -6.5}, {"pair": "Tc–Tc", "distance_Å": 5.55, "neighbours": 2, "spins": "parallel", "J_meV": 3.0}, {"pair": "Tc–Tc", "distance_Å": 5.57, "neighbours": 4, "spins": "opposed", "J_meV": -5.0}, {"pair": "Tc–Tc", "distance_Å": 5.57, "neighbours": 2, "spins": "parallel", "J_meV": -2.7}, {"pair": "Tc–Tc", "distance_Å": 6.84, "neighbours": 3, "spins": "parallel", "J_meV": -0.9}, {"pair": "Tc–Tc", "distance_Å": 6.84, "neighbours": 2, "spins": "opposed", "J_meV": 0.4}, {"pair": "Tc–Tc", "distance_Å": 8.82, "neighbours": 18, "spins": "44% opposed", "J_meV": {"from": -5.4, "to": 0.4}}]}, "structure": {"cell": {"a": 5.57, "c": 6.835}, "sites": [["Sr", "1a", 0, 0, 0], ["Sr", "2d", "1/3", "2/3", 0.3424], ["Mg", "1b", 0, 0, 0.5], ["Tc", "2d", "1/3", "2/3", 0.8306], ["O", "3e", 0.5, 0, 0], ["O", "6i", 0.171, 0.829, 0.6733]], "relaxed_in": "r²SCAN", "starting_structure": "a calculated one from the Alexandria database"}, "ground_state": {"method": "r²SCAN", "program": "dft", "energy_above_hull_meV_per_atom": 0, "magnetic_order": "antiferromagnetic", "kind_of_order_is_decided_in_this_method": false}, "notes_on_the_results": {"notes": ["In this calculation it is an insulator, with a gap of 0.11 eV. That is judged on a k-mesh, between whose points so narrow a gap may close.", "All of one atom's couplings add up to: Tc +134 meV. In such a sum each counts as positive where it favours this order. The model fades them out between 7 and 14 Å, and each sum is of the faded ones, though the chief couplings are given whole. Pairs that the crystal's symmetry relates have different couplings in this order, which no Heisenberg model on a rigid lattice would give. One cause may be that the order strains the cell, so that the pairs' lengths differ from those listed by up to 0.12 Å. The couplings are therefore averaged for all but the magnons, and then add up to: Tc +24.6 meV. In the model, parallel spins lie 54 meV per spin above this order, with the structure held.", "Cooled in UppASD, the model ends in another collinear order, 5.0 meV per spin below this order. That gain is 28.8% of the cooled state's energy. In that state the Tc–Tc pairs at 3.96 Å that are parallel in this order have a mean cosine of −1.00, and the Tc–Tc pairs at 5.57 Å that are opposed in this order have a mean cosine of +1.00.", "In a classical Monte Carlo (UppASD) the cooled state orders at 74 K, against 134 K in mean field. Since that state isn't the collinear order that was calculated, neither of its temperatures is given as a value. Couplings from small turns may not hold so far from the calculated order, so they suggest only that turning some spins would lower it. The order's stiffness depends on distant couplings, which fade out of the model between 7 and 14 Å, so the Monte Carlo's figure is rough.", "The remaining notes are on the crystal's structure and ground state.", "The magnetic order is in doubt, since the runs that ranked the orders may have filled the orbitals differently.", "In its magnetic order, a distortion strains the crystal by up to 1.7% and shifts atoms by up to 0.02 Å, which is averaged out in the structure that is given.", "Without a U, the gap in r²SCAN of a compound with moments on an open d shell can be several times too narrow."]}, "run_times": {"this_property": ["r²SCAN single point (30 atoms, 45 k-points, spin-polarised, light settings): 16 s on 16 vCPUs (Intel Xeon).", "r²SCAN single point with exchange couplings (30 atoms, 72 k-points, spin-polarised): 12 min on 16 vCPUs (Intel Xeon).", "UppASD, classical Heisenberg Monte Carlo temperature scan with the model's ground state and spin waves (4 spins and 236 couplings per cell, supercells of some thousands of spins): 29 s on 16 vCPUs (AMD EPYC).", "Together these used 3.3 vCPU-hours."]}}